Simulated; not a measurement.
{"formula": "Mg2TaNi3Bi3", "space_group": "Cc", "property": "relaxed structure and formation energy", "method": {"name": "r²SCAN", "program": "dft", "known_error": "On compounds other than oxides and halides in our tests, it missed measured formation enthalpies by 0.06 eV per atom and volumes by 1.6% on average. Its competing phases and elements may have used any of our builds. Put on one zero, their energies agreed within 0.13 meV per atom in nine of ten, but about one magnetic run in fifty ended in another state."}, "notes": ["A learned potential took the relaxation's first steps, and DFT finished it. No distortion of lower symmetry was looked for, except any that an order of spins or orbitals brings, so the crystal may be unstable against one.", "The values with spin–orbit coupling rest on a further run, with no atom moved. All the others leave it out. In our tests on four compounds of Pb, formation energies lay 0.12 eV per atom below measured enthalpies on average without the coupling, and 0.03 below with it.", "The hull is built from a list of measured and predicted phases of these elements, in the same method. Most of those were relaxed by a learned potential and then loosely by DFT, which in a few left the potential's cell as it was.", "In our tests the cohesive energies of 22 transition metals missed by 0.4 eV per atom on average, and a compound carries its elements' errors in proportion.", "Without spin–orbit coupling, which lowers free atoms of Tl, Pb, Bi and Po, the cohesive energy is too high.", "A label such as Mg1 counts that element's sites, in the structure's order.", "Our list of phases has no other structure of this formula, so none was compared.", "Without spin–orbit coupling, the gap in r²SCAN of a compound of Pb, Bi or Po can be far wider than the real one, as it is in PbTe and Bi₂Te₃."], "caution": "Some of these results are doubtful; see the notes after them.", "structure": {"cell": {"a": 7.55, "b": 13.057, "c": 7.527, "beta": 109.44}, "sites": [["Mg", "4a", 0, 0.0835, 0], ["Mg", "4a", 0.0088, 0.2519, 0.5007], ["Ta", "4a", 0.0096, 0.4179, 0.0068], ["Ni", "4a", 0.3593, 0.4164, 0.1212], ["Ni", "4a", 0.3896, 0.2378, 0.621], ["Ni", "4a", 0.3951, 0.0735, 0.142], ["Bi", "4a", 0.2473, 0.0837, 0.7575], ["Bi", "4a", 0.2588, 0.246, 0.2505], ["Bi", "4a", 0.2628, 0.4115, 0.7505]], "relaxed_in": "r²SCAN", "before_relaxation": {"source": "a calculated one from the Open Quantum Materials Database", "space_group": "Cc", "cell": {"a": 7.608, "b": 13.151, "c": 7.583, "beta": 109.46}, "sites": [["Mg", "4a", 0, 0.0833, 0], ["Mg", "4a", 0.0078, 0.2517, 0.5006], ["Ta", "4a", 0.0086, 0.4178, 0.006], ["Ni", "4a", 0.3607, 0.4166, 0.1215], ["Ni", "4a", 0.388, 0.239, 0.6215], ["Ni", "4a", 0.3935, 0.0741, 0.1406], ["Bi", "4a", 0.2466, 0.0838, 0.7571], ["Bi", "4a", 0.2579, 0.2461, 0.2502], ["Bi", "4a", 0.2619, 0.4115, 0.75]]}}, "values": {"formation_energy_eV_per_atom": -0.177, "energy_above_hull_meV_per_atom": 95, "cohesive_energy_eV_per_atom": 3.75, "band_gap_eV": 0.3, "gap_is_direct": false, "least_direct_gap_eV": 0.45, "density_g_per_cm3": 9.8, "volume_Å3_per_atom": 19.43, "magnetic_order": "none", "formation_energy_with_spin_orbit_eV_per_atom": -0.134, "band_gap_with_spin_orbit_eV": 0.32, "least_direct_gap_with_spin_orbit_eV": 0.44, "dimensions_of_bonding": 3, "is_polar": true, "nearest_neighbours_Å": {"Ta–Ni": 2.49, "Ni–Bi": 2.62, "Mg–Ni": 2.69}, "neighbours": {"Mg1 and Mg2": "4 Ni at 2.69 to 2.82 Å and 6 Bi at 3.00 to 3.10 Å", "Ta": "4 Ni (2 at 2.49, 1 at 2.55 and 1 at 2.59 Å) and 6 Bi at 3.07 to 3.16 Å", "Ni1 and Ni2": "1 Ta at 2.49 Å, 4 Bi at 2.63 to 2.76 Å and 3 Mg at 2.69 to 2.76 Å", "Ni3": "2 Ta at 2.55 and 2.59 Å, 4 Bi at 2.62 to 2.74 Å and 2 Mg at 2.77 and 2.82 Å", "Bi1 and Bi3": "4 Ni at 2.62 to 2.76 Å, 4 Mg at 3.00 to 3.10 Å and 2 Ta at 3.11 to 3.16 Å", "Bi2": "4 Ni (1 at 2.63, 2 at 2.64 and 1 at 2.71 Å), 4 Mg (1 at 3.07, 2 at 3.08 and 1 at 3.09 Å) and 2 Ta at 3.07 and 3.11 Å"}, "lowest_mixture_of_other_formulas": [{"formula": "TaNi3", "space_group": "I4/mmm", "share_of_atoms": 0.444, "formation_energy_eV_per_atom": -0.341, "structure_is_from": "the Materials Project"}, {"formula": "Mg3Bi2", "space_group": "Ia-3", "share_of_atoms": 0.37, "formation_energy_eV_per_atom": -0.324, "structure_is_from": "the Materials Project"}, {"formula": "Bi", "share_of_atoms": 0.185}], "energy_above_that_mixture_meV_per_atom": 95}, "notes_on_the_results": {"notes": ["With a gap as narrow as this crystal's, r²SCAN can put the wrong valley lowest, as it does in Ge.", "The formation energy is relative to hcp Mg, bcc Ta, ferromagnetic fcc Ni and rhombohedral Bi.", "No moments survive from a start with parallel spins.", "The band gap is indirect, from Γ to a point near k = (0.67, 0, −0.28). The least direct gap lies at a point near k = (0, 0.1, 0.13). Here k is in the reciprocal axes of the conventional cell.", "Spin–orbit coupling changes the gap by at most a third, and on average narrows the direct gaps by under a third of the least one, so the bands are taken not to be inverted by it. Its band edges weren't searched for again with spin–orbit coupling, so its gap with that may be too wide."]}, "run_times": {"relaxation_and_ground_state": ["The learned potential PET-OMat, first guess at the structure, which DFT may not use (18 atoms): 12 s on 4 vCPUs (AMD EPYC).", "r²SCAN single point, 4 runs (18 atoms): from 24 s (36 k-points, light settings) to 41 s (3×3×3 k-mesh, spin-polarised) on 4 vCPUs, summing to 2.2 min.", "r²SCAN single point, 2 runs (18 atoms): 19 s (5×5×5 k-mesh) and 32 s (192 k-points) on 16 vCPUs.", "r²SCAN relaxation (18 atoms, 4×4×4 k-mesh, 4 steps): 19 s on 16 vCPUs (AMD EPYC).", "r²SCAN single point with band energies, 3 runs (18 atoms, 4×4×4 k-mesh): from 11 s (bands at 15 k-points) to 33 s (bands at 95 k-points) on 16 vCPUs, summing to 60 s.", "r²SCAN+SOC single point with band energies (18 atoms, 36 k-points, bands at 13 k-points): 40 s on 16 vCPUs (AMD EPYC).", "Together these used 55 vCPU-minutes."]}}